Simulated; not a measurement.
{"series": "Core levels of the products of the adsorption of the β-diketones on amorphous SiO₂ with 4.1 Si–CH₃ per nm²", "what_changes": "the end groups", "about": "These values are gathered from the members' own records, and the series may have further members that aren't given here. A pair of members is compared in the methods that have both. The methods disagree on it if two put it in opposite orders, each by more than any stated margin, and it's otherwise too close to tell if one is within that margin. Signs are counted likewise. A percentage is null where the mean size is within the margin. Agreement between methods doesn't show that they're right.", "quantities": [{"quantity": "O 1s binding energy from the clean face's vacuum level, in eV", "methods_and_checks": ["Plane-wave PAW DFT in VASP 6.6.1, as the difference of total energies with and without a core hole, corrected on a surface for the hole's periodic images. Each functional takes the same structure, which r²SCAN+rVV10 in our DFT code relaxed, mostly from a learned potential's proposal. Each element's binding energies are tied to one measured line, so the functionals' agreement on their size shows little, and it's their changes between members that test them. The runs have a frozen core, and on our test molecules r²SCAN's 2p shifts of Al, Si, P and S were on average 6 to 7% larger than all-electron PySCF's, by up to 0.6 eV, and some metals' were off by as large a share or more. A small shift whose initial- and final-state parts nearly cancel can be off by a larger one. A member with unlike atoms of an element gives the sort that its note names. Unless the quantity names an element, that atom can be of another element from one member to the next, as the one that binds comes first. Outside metals each face has its own zero, its vacuum level, so a change of binding energy between faces includes that of their potentials, and spectra wouldn't show it as it stands. Members can differ in their site and coverage, and their own records have the known errors."], "members": [{"member": "Hacac", "note": "1s of O in C5H8O2, bonded to C, and to Si of the surface; its sort is unchecked against measurements", "r²SCAN": 537.55, "HSE06": 537.54, "PBEsol": 537.62}, {"member": "Hhfac", "note": "1s of O in C5H2F6O2, bonded to C, and to Si of the surface; its sort is unchecked against measurements", "r²SCAN": 537.77, "HSE06": 537.76, "PBEsol": 537.78}, {"member": "Hthd", "note": "1s of O in C11H20O2, bonded to C, and to Si of the surface; its sort is unchecked against measurements", "r²SCAN": 537.12, "HSE06": 537.09, "PBEsol": 537.21}], "agreement": {"margin": 0.1, "all methods": {"on_each_member's_sign": {"agree": 3, "disagree": 0}, "on_each_pair's_order": {"agree": 3, "disagree": 0}}, "HSE06 against r²SCAN": {"on_each_member's_sign": {"agree": 3, "disagree": 0}, "on_each_pair's_order": {"agree": 3, "disagree": 0}, "mean_difference": -0.0167, "mean_absolute_difference_as_percent_of_the_mean_size": 0.0, "mean_absolute_difference_in_changes_between_members_as_percent_of_their_mean_size": 3.1}, "PBEsol against r²SCAN": {"on_each_member's_sign": {"agree": 3, "disagree": 0}, "on_each_pair's_order": {"agree": 3, "disagree": 0}, "mean_difference": 0.0567, "mean_absolute_difference_as_percent_of_the_mean_size": 0.0, "mean_absolute_difference_in_changes_between_members_as_percent_of_their_mean_size": 12.3}}}, {"quantity": "shift of the named atom's line from the free molecule's, in eV", "methods_and_checks": ["Plane-wave PAW DFT in VASP 6.6.1, as the difference of total energies with and without a core hole, corrected on a surface for the hole's periodic images. Each functional takes the same structure, which r²SCAN+rVV10 in our DFT code relaxed, mostly from a learned potential's proposal. Each element's binding energies are tied to one measured line, so the functionals' agreement on their size shows little, and it's their changes between members that test them. The runs have a frozen core, and on our test molecules r²SCAN's 2p shifts of Al, Si, P and S were on average 6 to 7% larger than all-electron PySCF's, by up to 0.6 eV, and some metals' were off by as large a share or more. A small shift whose initial- and final-state parts nearly cancel can be off by a larger one. A member with unlike atoms of an element gives the sort that its note names. Unless the quantity names an element, that atom can be of another element from one member to the next, as the one that binds comes first. Outside metals each face has its own zero, its vacuum level, so a change of binding energy between faces includes that of their potentials, and spectra wouldn't show it as it stands. Members can differ in their site and coverage, and their own records have the known errors."], "members": [{"member": "Hacac", "note": "1s of O in C5H8O2, bonded to C, and to Si of the surface; counted from free Hacac's O bonded to C; its sort is unchecked against measurements", "HSE06": 0.35, "PBEsol": 0.29}, {"member": "Hhfac", "note": "1s of O in C5H2F6O2, bonded to C, and to Si of the surface; counted from free Hhfac's O bonded to C; its sort is unchecked against measurements", "HSE06": -1.15, "PBEsol": -1.17}, {"member": "Hthd", "note": "1s of O in C11H20O2, bonded to C, and to Si of the surface; counted from free Hthd's O bonded to C; its sort is unchecked against measurements", "HSE06": 0.16, "PBEsol": 0.13}]}, {"quantity": "C 1s binding energy from the clean face's vacuum level, in eV", "methods_and_checks": ["Plane-wave PAW DFT in VASP 6.6.1, as the difference of total energies with and without a core hole, corrected on a surface for the hole's periodic images. Each functional takes the same structure, which r²SCAN+rVV10 in our DFT code relaxed, mostly from a learned potential's proposal. Each element's binding energies are tied to one measured line, so the functionals' agreement on their size shows little, and it's their changes between members that test them. The runs have a frozen core, and on our test molecules r²SCAN's 2p shifts of Al, Si, P and S were on average 6 to 7% larger than all-electron PySCF's, by up to 0.6 eV, and some metals' were off by as large a share or more. A small shift whose initial- and final-state parts nearly cancel can be off by a larger one. A member with unlike atoms of an element gives the sort that its note names. Unless the quantity names an element, that atom can be of another element from one member to the next, as the one that binds comes first. Outside metals each face has its own zero, its vacuum level, so a change of binding energy between faces includes that of their potentials, and spectra wouldn't show it as it stands. Members can differ in their site and coverage, and their own records have the known errors."], "members": [{"member": "Hacac", "note": "1s of C in C5H8O2, bonded to H and 2 C, and to C of the surface; its sort is unchecked against measurements", "r²SCAN": 289.57, "HSE06": 289.63, "PBEsol": 289.63}, {"member": "Hhfac", "note": "1s of C in C5H2F6O2, bonded to O and 2 C, and to C of the surface; its sort is unchecked against measurements", "r²SCAN": 292.93, "HSE06": 293.08, "PBEsol": 292.87}, {"member": "Hthd", "note": "1s of C in C11H20O2, bonded to O and 2 C, and to C of the surface; its sort is unchecked against measurements", "r²SCAN": 291.56, "HSE06": 291.68, "PBEsol": 291.6}], "agreement": {"margin": 0.1, "all methods": {"on_each_member's_sign": {"agree": 3, "disagree": 0}, "on_each_pair's_order": {"agree": 3, "disagree": 0}}, "HSE06 against r²SCAN": {"on_each_member's_sign": {"agree": 3, "disagree": 0}, "on_each_pair's_order": {"agree": 3, "disagree": 0}, "mean_difference": 0.11, "mean_absolute_difference_as_percent_of_the_mean_size": 0.0, "mean_absolute_difference_in_changes_between_members_as_percent_of_their_mean_size": 2.7}, "PBEsol against r²SCAN": {"on_each_member's_sign": {"agree": 3, "disagree": 0}, "on_each_pair's_order": {"agree": 3, "disagree": 0}, "mean_difference": 0.0133, "mean_absolute_difference_as_percent_of_the_mean_size": 0.0, "mean_absolute_difference_in_changes_between_members_as_percent_of_their_mean_size": 3.6}}}, {"quantity": "shift from the substrate's own line, of a surface atom that the species has changed, in eV", "methods_and_checks": ["Plane-wave PAW DFT in VASP 6.6.1, as the difference of total energies with and without a core hole, corrected on a surface for the hole's periodic images. Each functional takes the same structure, which r²SCAN+rVV10 in our DFT code relaxed, mostly from a learned potential's proposal. Each element's binding energies are tied to one measured line, so the functionals' agreement on their size shows little, and it's their changes between members that test them. The runs have a frozen core, and on our test molecules r²SCAN's 2p shifts of Al, Si, P and S were on average 6 to 7% larger than all-electron PySCF's, by up to 0.6 eV, and some metals' were off by as large a share or more. A small shift whose initial- and final-state parts nearly cancel can be off by a larger one. A member with unlike atoms of an element gives the sort that its note names. Unless the quantity names an element, that atom can be of another element from one member to the next, as the one that binds comes first. Outside metals each face has its own zero, its vacuum level, so a change of binding energy between faces includes that of their potentials, and spectra wouldn't show it as it stands. Members can differ in their site and coverage, and their own records have the known errors."], "members": [{"member": "Hacac", "note": "2p3/2 of surface Si bonded to 3 O, and to O of the species; its sort is unchecked against measurements", "HSE06": -0.12, "PBEsol": -0.12}, {"member": "Hhfac", "note": "2p3/2 of surface Si bonded to 2 O and C, and to O of the species; its sort is unchecked against measurements", "r²SCAN": -0.59, "HSE06": -0.57, "PBEsol": -0.54}, {"member": "Hthd", "note": "2p3/2 of surface Si bonded to 3 O, and to O of the species; its sort is unchecked against measurements", "r²SCAN": -0.12, "HSE06": -0.1, "PBEsol": -0.1}]}]}